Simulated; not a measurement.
{"property": "core-level binding energies and their shifts (XPS)", "surface": "Si₀.₅Ge₀.₅(100), with OH on each dimer's Si and H on its Ge, on alternate sides of the row", "species": "What this step leaves on the surface.", "step": "First ligand exchange, on Si₀.₅Ge₀.₅(100), with OH on each dimer's Si and H on its Ge, on alternate sides of the row: SiH₃(NiPr₂) binds at O–H and loses NiPr₂ as HNiPr₂", "equation": "O–H* + SiH₃(NiPr₂) → O–SiH₃* + HNiPr₂", "notation": "A star marks what is bound to the surface. NiPr₂ is diisopropylamido.", "molecules": ["SiH₃(NiPr₂), (diisopropylamino)silane (DIPAS)", "HNiPr₂, diisopropylamine"], "structure_from": "r²SCAN+rVV10 in our DFT code relaxed it, after a search with a learned potential. In that functional the step's energy is -0.84 eV, where a negative one is downhill. That doesn't show that the step occurs, and the product may have lower forms.", "series": ["Core levels after a step on several surfaces: SiH₃(NiPr₂) binds at X–H and loses NiPr₂ as HNiPr₂, changing the surface"], "slab": "The slab was cut from the bulk crystal, with 7 atomic layers and an H-capped back. The lowest 2 layers and their H are held. The best arrangements from annealing with the learned potential PET-MAD-S were at most 0.01 eV lower in DFT. Here its cell has 29 Si, 28 Ge, 4 O and 26 H in all, on 1.22 nm², which makes 0.82 of the added species per nm². The alloy is one random arrangement, with each layer half Ge and every dimer Si–Ge, whereas Ge gathers at a real face.", "definition": "A binding energy is the energy that takes one electron out of that atom's core shell, with the other electrons relaxed and the nuclei held, as in the main line of an X-ray photoelectron spectrum (XPS). It counts from the clean face's vacuum level, with the substrate's own lines held where they are on the clean face, as spectra are aligned in practice. A measured spectrum counts from the sample's Fermi level, and so lies several eV lower, so it's the distances between the lines here, the substrate's included, that compare with one. A shift is this line less the other, so that a positive one is a higher binding energy. Its initial-state part is the change in the depth of the shell's Kohn–Sham level without a hole, and its final-state part is the rest, which is negative where the hole is better screened. Satellites, multiplets and vibrations are left out.", "method": "Plane-wave PAW DFT in VASP 6.6.1, in r²SCAN, HSE06 and PBEsol, all on that one structure, with a cutoff of 450 eV, real-space projectors, Gaussian smearing of 0.05 eV, a shifted 2×2 mesh, and the Coulomb kernel cut off across the vacuum. The PAW files are Si_GW, Ge_d, O and H. Each energy is the difference of two self-consistent total energies, with and without the hole (ΔSCF). The hole is spherical and has no spin, and the rest of the core is frozen. The runs have no spin. The electron leaves the slab. Our own classical correction turns the thin slab, with a hole in every cell, into a thick solid with one hole. It treats the hole as a charge in a layered dielectric (after Komsa and Pasquarello, Phys. Rev. Lett. 110, 095505, 2013), whose permittivity is the slab's own answer to a field in r²SCAN. With a hole the bands' fillings are held, with few or no empty bands, so VASP's warnings of too few bands and of their order are expected. The energy is minimised until a step gains under 3 meV, or for at most 16 steps (twice, if those still gain over 30), in PBEsol from the ground state's orbitals, and then in each other functional from the last one's. That aims at the state which grows out of the ground state, though where the hole pulls an empty level down, electrons can drift into it. Ge's 3d shell is in the valence, so a hole in its 3p shell stands in for one in 3d. HSE06 took one point of that mesh, plus r²SCAN's change from there to the whole mesh. Charges are Bader's, from critic2, and count the hole's own. They're only a rough guide to a shift, since a hole makes its atom's basin swell, and the border between two atoms of one element moves easily. So a species' gain of Bader electrons overstates what the hole draws from the slab, most of all where its atom is bonded to the surface. A bond here is a distance within about 0.4 Å of the sum of two covalent radii. For H that is 0.3 Å, so a line's fragment may be named without an H that bridges to the surface.", "scale": "The calculation gives only differences, so each functional is made to match one measured line of each element, which no shift depends on: Si 2p3/2 at 107.1 eV in SiH4 gas (our estimate from the 107.3 eV that Ozaki et al., 2016 give for Si 2p, which we take for the doublet's centre); O 1s at 539.9 eV in H2O gas (as given by Ozaki et al., 2016); Ge 3d5/2 at 36.85 eV in GeH4 gas (our estimate from the unresolved doublet's 36.9 eV in Perry and Jolly, 1973, on a later calibration).", "known_errors": "Our lab check was on bare and ended faces of Si, Ge, diamond and SiC, small organic molecules on Si and Ge, and bare III–V faces. r²SCAN missed 31 measured shifts between two lines of one element in one sample by 0.12 eV on average, or 25% of their mean size (HSE06 by 0.12 eV and PBEsol by 0.14 eV), and by 0.6 at most, and had the right sign in 24 of the 25 of 0.2 eV or more. It missed 6 distances between lines of unlike elements by 0.17 eV on average, or 0.06% (HSE06 by 0.16 eV and PBEsol by 0.24 eV), and by 0.3 at most. In a change of those from one species or surface to another it missed by 0.23 eV, or 25% of the changes' mean size. That met our own marks. It had no case like this one, with such a species on this sort of substrate, so these values' errors may be larger. On the molecules by which we chose the PAW files, r²SCAN's shifts differed on average from those of all-electron PySCF, whose whole core relaxes, by 0.18 eV for Si (7%; 6 molecules; 0.11 eV in the final-state part alone), 0.03 eV for O (2%; 8 molecules; 0.05 eV in the final-state part alone) and 0.04 eV for Ge (1%; 5 molecules; 0.10 eV in the final-state part alone). In tests on a few insulators and semiconductors, a line moved by 0.03 eV on average and 0.16 at most with the holes twice as far apart, at the same coverage (21 holes, in PBEsol); by 0.03 eV on average and 0.10 at most with a thicker slab (9 holes, in PBEsol); by 0.01 eV on average and 0.08 at most with a finer k-mesh (15 holes, in PBEsol); by 0.03 eV on average and 0.13 at most with a cutoff of 600 eV and exact projectors (9 holes, in r²SCAN). Between our thin slabs of one compound, the distance of the substrate's own lines from each other varies by up to about 0.4 eV (0.7 in SrTiO₃). No shift of a surface species from a free molecule was checked against measurements, and such a one also has the error of the face's vacuum level. The lines are for this coverage, and include the field of the species in the other cells. In three PBEsol tests outside metals, a quarter of the coverage moved a line by 0.14 to 0.37 eV, or 14 to 27% of the species' change to the vacuum level. A line also depends on its structure: bonds 0.02 Å shorter moved one molecule's Hf 4f by 0.22 eV.", "substrate": {"about": "Its own lines are of a hole on one atom near the clean slab's middle, which is only 6 Å under its outermost atoms, moved by their initial-state shifts to the mean of that element's atoms there.", "binding_energy_eV": {"Si 2p3/2": {"r²SCAN": 103.64, "HSE06": 103.74, "PBEsol": 103.76}, "Ge 3d5/2": {"r²SCAN": 33.32, "HSE06": 33.42, "PBEsol": 33.37}}, "standard_deviation_of_those_atoms'_levels_in_r²SCAN_eV": {"Si": 0.15, "Ge": 0.1}, "electronic_permittivity_in_the_slab's_middle_in_r²SCAN": 12.3, "change_of_the_vacuum_level_from_the_clean_face's_in_r²SCAN_eV": 0.15}, "lines": [{"line": "Si 2p3/2", "atom": "Si1", "which_is": "Si in SiH3, bonded to 3 H, and to O of the surface", "atoms_like_it_with_itself": 1, "bond_lengths_ang": {"H": [1.48, 1.48, 1.49], "surface O": [1.64]}, "height_over_the_clean_face's_outermost_heavy_atom_ang": 0.9, "binding_energy_eV": {"r²SCAN": 105.96, "HSE06": 106.0, "PBEsol": 105.85}, "shifts": [{"from": "the substrate's own line", "eV": {"r²SCAN": 2.33, "HSE06": 2.26, "PBEsol": 2.08}, "initial-state_part_in_r²SCAN_eV": 0.29, "final-state_part_in_r²SCAN_eV": 2.04}, {"from": "free SiH3(NiPr2)'s Si bonded to 3 H and N", "eV": {"r²SCAN": -0.45, "HSE06": -0.45, "PBEsol": -0.54}, "initial-state_part_in_r²SCAN_eV": 0.77, "final-state_part_in_r²SCAN_eV": -1.22}], "in_r²SCAN": {"bader_charge_without_and_with_the_hole_e": [2.78, 2.12], "species'_gain_of_bader_electrons_with_the_hole": 0.29, "correction_for_the_hole's_images_already_included_eV": 2.83}}, {"line": "O 1s", "atom": "O2", "which_is": "surface O bonded to Si, and to Si of the species", "atoms_like_it_with_itself": 1, "bond_lengths_ang": {"Si": [1.65], "species Si": [1.64]}, "height_over_the_clean_face's_outermost_heavy_atom_ang": 0.0, "binding_energy_eV": {"r²SCAN": 536.1, "HSE06": 536.04, "PBEsol": 536.11}, "in_r²SCAN": {"bader_charge_without_and_with_the_hole_e": [-1.65, -0.95], "correction_for_the_hole's_images_already_included_eV": 2.61}}], "agreement_of_the_functionals": {"shifts_whose_sign_they_agree_on": 2, "shifts_whose_sign_they_disagree_on": 0, "their_mean_span": "0.17 eV, or 12% of the shifts' mean size"}, "clean_face's_top_atoms'_binding_energies_in_r²SCAN_eV": ["O bonded to H and Si, 0.0 Å deep: 536.54", "Si bonded to O and 3 Ge, 1.5 Å deep: 104.56", "Si bonded to O, Si and 2 Ge, 1.6 Å deep: 104.53", "Si bonded to O, 2 Si and Ge, 1.6 Å deep: 104.51"], "structure": {"about": "In Å, with z along the outward normal. The atoms with lines are numbered, and the rest of the species and the slab's nearest atoms follow.", "cell_ang": [[11.067, 0.0, 0.0], [0.0, 11.067, 0.0], [0.0, 0.0, 23.0]], "atoms": ["Si1 0.00 0.00 0.00", "O2 -1.32 0.31 -0.92", "H -0.12 -1.36 0.57", "H 0.08 0.99 1.10", "H 1.23 0.08 -0.83", "Si -1.71 0.72 -2.47", "H 1.66 -2.86 -1.03", "H -6.99 0.92 -0.72", "H 1.49 3.19 -1.05", "O -6.47 0.13 -0.88", "Ge 0.12 1.65 -3.69", "Ge -2.60 -1.10 -3.75", "Ge -3.45 2.45 -2.48", "H -3.86 2.81 -1.05"]}, "run_times": ["the ground state of a slab in VASP, in PBEsol and then r²SCAN, with its answer to a field (87 atoms): 771 s on 16 vCPUs (AMD EPYC).", "the ground state of a slab in VASP, in PBEsol and then r²SCAN and then HSE06 (87 atoms): 1,534 s on 16 vCPUs (AMD EPYC).", "a core hole of a slab in VASP, in PBEsol and then r²SCAN, 2 runs (87 atoms): 419 to 530 s each on 16 vCPUs (AMD EPYC).", "a core hole of a slab in VASP, in PBEsol and then r²SCAN and then HSE06, 2 runs (87 atoms): 779 to 978 s each on 16 vCPUs (AMD EPYC)."]}